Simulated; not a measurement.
{"formula": "Rh4BeSi2", "space_group": "P4/mmm", "property": "optical response and colour of a metal", "method": {"name": "r²SCAN", "program": "dft", "known_error": "In our tests on 21 metals, its reflectance near 633 nm missed the measured one by 4 percentage points in the median, but by 19 to 28 in copper, TiN and AuAl₂, and in an earlier test by 38 in VN."}, "notes": ["The spectrum is that of independent particles, without local fields or spin–orbit coupling. The free electrons' damping isn't calculated, but taken as 0.1 eV. The transitions between bands are smeared by 0.1 eV, and their lifetimes, which would smooth peaks and dips, are left out.", "A reflectance is a flat surface's at normal incidence, and the colour is that of its mirror reflection in daylight. They and ε are means over polarisations. The film is free-standing and has that mean ε, and the sunlight is AM1.5G. The sphere is far smaller than the wavelength, and a value for a range is a mean over photon energy.", "The lowest plasmon is taken as the first energy at which ε₁ rises through zero with an ε₂ under 2, or under 5 if that zero is sharp. The strongest peak of energy loss can lie far higher. Over 8 eV ε₁ often grazes zero, so the plasmon can be many eV wide, and another zero could have counted. Its energy hasn't been tested against measurement."], "values": {"unscreened_plasma_energy_of_free_electrons_eV": 6.63, "polarisation_of_plasmon_and_onset": "none, as they are those of the mean ε", "lowest_plasmon_eV": 21.9, "interband_onset_eV": null, "reflectance_percent": {"450 nm": 44, "550 nm": 48, "633 nm": 53, "650 nm": 53}, "permittivity_at_633_nm": {"ε1": -3.0, "ε2": 15}, "interband_ε2": {"0.5 eV": 20, "0.75 eV": 14, "1 eV": 15, "1.25 eV": 14, "1.5 eV": 13, "2 eV": 14, "3 eV": 12, "5 eV": 7.4}, "plasmonic_quality_−ε1/ε2_at_633_nm": 0.2, "colour_CIELAB": {"L*": 75, "a*": 2, "b*": 4, "C*": 5}, "sunlight_absorbed_by_an_opaque_piece_percent": 40, "daylight_through_a_10_nm_film_percent": 33, "width_of_hyperbolic_range_eV": 0.0, "absorption_of_a_small_sphere_in_water_um2_per_um3": {"400 to 700 nm": 19, "700 to 1350 nm": 7.4}, "mean_interband_ε2_from_800_to_2500_nm": 14}, "structure": {"cell": {"a": 3.984, "c": 5.615}, "sites": [["Rh", "4i", 0, 0.5, 0.2499], ["Be", "1a", 0, 0, 0], ["Si", "1b", 0, 0, 0.5], ["Si", "1c", 0.5, 0.5, 0]], "relaxed_in": "r²SCAN", "starting_structure": "a guess, made by putting other elements into another crystal's structure, and relaxing or resizing it with learned potentials"}, "ground_state": {"method": "r²SCAN", "program": "dft", "energy_above_hull_meV_per_atom": 0, "magnetic_order": "none"}, "notes_on_the_results": {"notes": ["The free electrons' plasma energy is 6.63 eV (6.6 across c and 6.7 along c). The mean ε₁ first rises through zero at 2.46 eV, but with an ε₂ of 12 that is too damped to count as a plasmon. The lowest zero that is sharp, or has little loss, is the plasmon at 21.90 eV.", "The mean ε₂ of the transitions between bands is already over 1 at 0.3 eV, the lowest energy that is looked at, so no onset is given. A clear window, in which it stays under 1 just above the plasmon, is looked for only where the plasmon lies under 5 eV.", "At 633 nm, by axis, ε is −4.6 + 16i across c and 0.23 + 12i along c. Depending on the polarisation, it reflects 57% across c and 45% along c, a contrast of 12 points.", "The absorption of a small sphere of it in water has no strong, clear peak between 0.5 and 5 eV, but rises to 65 μm² per μm³ by 5 eV. The sphere's plasmon needs ε₁ near −3.5 and a small ε₂.", "From 1.95 eV to 2.55 eV, ε₁ is negative for one polarisation and positive for another, and that is the widest of several such stretches. But to count as hyperbolic it has to be larger in size than ε₂ in both, and no such range is 0.05 eV wide. Within that stretch it comes nearest at 2.34 eV, where ε is −0.99 + 13i across c and 1.0 + 13i along c."]}, "run_times": {"this_property": ["r²SCAN single point with independent-particle optics (7 atoms, 640 k-points, 320-point k-mesh for the optics, 89 bands, k·p interpolation between the k-points): 43 s on 4 vCPUs (Intel Xeon)."]}}